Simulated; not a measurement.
{"formula": "BiMgF6", "space_group": "P-31c", "property": "band gap", "method": {"name": "HSE06, without phonons or spin–orbit coupling, but for the values that name the coupling", "program": "dft", "known_error": "We have no test on such magnets, and in our tests on 44 magnetic insulators of 3d metals HSE06 missed the measured gap by 0.7 eV on average."}, "notes": ["That is with the moments along c, and is only an estimate, since a magnet's band edges may be other states in the two methods.", "The remaining notes are on the crystal's structure and ground state.", "r²SCAN can choose the wrong magnetic order, or give one to a crystal that really has none."], "caution": "The crystal's structure or ground state is in some doubt; see the notes after the results.", "structure": {"cell": {"a": 5.136, "c": 9.771}, "sites": [["Bi", "2b", 0, 0, 0], ["Mg", "2c", "1/3", "2/3", 0.25], ["F", "12i", 0.0281, 0.3496, 0.1291]], "relaxed_in": "r²SCAN", "starting_structure": "a calculated one from the Alexandria database"}, "values": {"band_gap_eV": 1.31, "gap_type": "indirect", "valence_top_at": "M", "conduction_bottom_at": "A", "least_direct_gap_eV": 1.58, "least_direct_gap_at": "A", "band_gap_with_spin_orbit_eV": 1.31, "sizes_of_the_largest_moments_within_atomic_spheres_μB": {"Bi": 0.16, "F": 0.12}}, "ground_state": {"method": "r²SCAN", "program": "dft", "energy_above_hull_meV_per_atom": 74, "band_gap_eV": 0.41, "band_gap_with_spin_orbit_eV": 0.41, "magnetic_order": "antiferromagnetic"}, "notes_on_the_results": {"notes": ["Spin–orbit coupling doesn't change the gap in r²SCAN on this structure, and so is taken not to change HSE06's.", "The coupling changes the ground state's gap by at most a third, and on average narrows its direct gaps by under a third of the least one, so the bands are taken not to be inverted by it.", "The remaining notes are on the crystal's structure and ground state.", "By the formula's charges, its Bi has a partly filled s shell, so in the real crystal those ions may split into two valences, and have no moments. In our tests the lowest forms of BaBiO₃, SrBiO₃ and BiO₂ had two Bi sites and no moments."]}, "run_times": {"this_property": ["HSE06 single point with band energies (16 atoms, 48 k-points, bands at 2 k-points, spin-polarised): 46 s on 16 vCPUs (AMD EPYC)."]}}